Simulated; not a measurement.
{"formula": "RhPt2Zn6", "space_group": "C2/m", "property": "Bader charges", "method": {"name": "r²SCAN, with Bader's analysis of the density", "program": "our DFT code", "known_error": "In our tests on over 100 crystals, our DFT code's and VASP's mean charges of an element differed by 0.01 e in the median, and by about 0.3 e at most, in perchlorates, where our DFT code's match a calculation with all the electrons."}, "notes": ["Sites are numbered by element in the order of the structure's list, and are given only where an element's atoms differ by 0.05 e or more.", "A Bader charge is not an oxidation state: in a salt it's usually smaller, and in an alloy it also counts how the atoms share the space.", "Our own script averages the atoms' charges, and gives any maximum of the density on a bond between two like atoms of a non-metal or metalloid to those atoms.", "Electrons between the atoms, as in an electride, count as an atom's unless the density has a maximum there.", "The values leave out spin–orbit coupling."], "values": {"mean_charges_e": {"Rh": -0.43, "Pt": -1.0, "Zn": 0.4}, "charges_of_unlike_sites_e": {"Zn1": 0.39, "Zn2": 0.3, "Zn3": 0.52}, "mean_basin_volumes_Å3": {"Rh": 16.2, "Pt": 19.7, "Zn": 11.7}}, "structure": {"cell": {"a": 8.018, "b": 3.965, "c": 8.06, "beta": 101.25}, "sites": [["Rh", "2a", 0, 0, 0], ["Pt", "4i", 0.3196, 0, 0.7646], ["Zn", "4i", 0.0057, 0, 0.3227], ["Zn", "4i", 0.3343, 0, 0.4381], ["Zn", "4i", 0.3369, 0, 0.0999]], "relaxed_in": "r²SCAN", "starting_structure": "a calculated one from the Alexandria database"}, "ground_state": {"method": "r²SCAN", "program": "our DFT code", "energy_above_hull_meV_per_atom": 49, "magnetic_order": "none"}, "run_times": {"this_property": ["Our DFT code, r²SCAN single point with Bader charges (9 atoms, 768 k-points): 18 s on 16 vCPUs (AMD EPYC)."]}}